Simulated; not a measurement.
{"formula": "Fe2CrGe", "space_group": "I4/mmm", "property": "band gap", "method": {"name": "HSE06, without phonons or spin–orbit coupling", "program": "dft", "known_error": "In our tests HSE06 closed several narrow gaps, of up to 0.3 eV, and an optical one of 0.75 eV. A zero can also be false where the real crystal has a lower symmetry."}, "notes": ["The remaining notes are on the crystal's structure and ground state.", "r²SCAN puts the magnetic metals Cr, Fe and Co too low in energy beside many of their compounds, so one that has been made can seem unstable, most of all where that element is among its competing phases.", "r²SCAN can give a metal moments that are too large, or that the real one lacks, and can choose the wrong order."], "caution": "The crystal's structure or ground state is in some doubt; see the notes after the results.", "values": {"band_gap_eV": 0.0}, "structure": {"cell": {"a": 3.63, "c": 7.792}, "sites": [["Fe", "4d", 0, 0.5, 0.25], ["Cr", "2a", 0, 0, 0], ["Ge", "2b", 0, 0, 0.5]], "relaxed_in": "r²SCAN", "starting_structure": "a calculated one from the Alexandria database"}, "ground_state": {"method": "r²SCAN", "program": "dft", "energy_above_hull_meV_per_atom": 111, "band_gap_eV": 0.0, "magnetic_order": "ferrimagnetic"}, "notes_on_the_results": {"notes": ["Neither spin has a gap at the Fermi level in HSE06.", "The remaining notes are on the crystal's structure and ground state.", "The crystal's relaxation moved far from the starting structure."]}, "run_times": {"this_property": ["HSE06 single point with band energies (4 atoms, 432 k-points, bands at 10 k-points, spin-polarised): 35 s on 16 vCPUs (Intel Xeon).", "HSE06 single point (4 atoms, 432 k-points, spin-polarised): 14 s on 16 vCPUs (Intel Xeon).", "Together these used 13 vCPU-minutes."]}}